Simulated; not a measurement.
{"formula": "TiO2", "space_group": "P4_2/mnm", "property": "the electronic and static permittivities, Born charges and optical vibrations at Γ", "method": {"name": "the dielectric response, starting from the crystal as relaxed in HSE06+D3", "program": "our DFT code", "run_in": "HSE06+D3", "as_run": ["Our DFT code calculated the response to a field and the vibrations at Γ by perturbation theory in HSE06+D3, for the relaxed crystal."], "by_quantity": ["birefringence: HSE06+D3, of the electrons alone, at long wavelengths; in size", "refractive index: HSE06+D3, of the electrons alone, at long wavelengths"], "in_general": "Perturbation theory gives the electronic permittivity and, except in most magnets, the Born charges. Where it can't take the ground state's functional, another stands in. Harmonic vibrations give the ions' part. Against measurements, r²SCAN's electronic permittivity was typically 5% off (HSE06's 2%), at worst 31% high or 66% low, and the top frequency 3%. Across 120 crystals, r²SCAN's static permittivity was typically 4% off below 20, and 21% above. Our DFT code gives the electrons' response and force constants. A repeat uses VASP. Our own scripts take slopes where runs give only forces or Berry phases, impose symmetry and sum rules, find the modes, and apply Gonze and Lee's formulas."}, "notes": ["Our DFT code calculated the response to a field and the vibrations at Γ by perturbation theory in HSE06+D3, for the relaxed crystal."], "values": {"electronic_permittivity": 6.01, "static_permittivity": 182.1, "refractive_index": 2.451, "birefringence": 0.198, "lowest_optical_vibration_at_Γ_in_cm⁻¹": 101, "highest_vibration_at_Γ_without_the_longitudinal_shift_in_cm⁻¹": 852, "highest_vibration_at_Γ_with_the_longitudinal_shift_in_cm⁻¹": 852}, "structure": {"cell": {"a": 4.546, "c": 2.932}, "sites": [["Ti", "2a", 0, 0, 0], ["O", "4f", 0.3046, 0.3046, 0]], "relaxed_in": "HSE06+D3", "starting_structure": "a measured one from the Crystallography Open Database"}, "notes_on_the_results": {"notes": ["Electronic permittivity ε∞, with the ions held: 5.68 in the plane of a and b and 6.67 along c, with a mean of 6.01. Well below the gap and above the vibrations, the mean gives a refractive index of 2.451, and the birefringence is 0.198, with the higher index for a field along c.", "Born charges in e, as means over directions: Ti +6.38 (principal values +5.08, +6.86 and +7.19), O −3.19 (principal values −4.64, −3.60 and −1.33).", "Static permittivity, with the ions free and the cell held: 163 in the plane of a and b and 219 along c, with a mean of 182. Of the 176 that the ions add to the mean, 103 comes from the vibration at 136 cm⁻¹ (kinetic energy 57% O and 43% Ti) and 70.9 from that at 144 cm⁻¹ (60% O and 40% Ti). The polar vibrations' mean frequency, weighted by what each adds and taken over inverse squares, is 140 cm⁻¹.", "Optical vibrations at Γ, without the longitudinal shift, in cm⁻¹: 101, 136* (×2), 143, 144*, 392* (×2), 413, 450, 475 (×2), 517* (×2), 625, 852. Those marked * are infrared-active. The lowest one's kinetic energy is 100% Ti, and the highest one's 100% O. With the field that a long polar wave brings, the polar vibrations reach 847 cm⁻¹ at most, so the highest frequency is still the 852 of one that isn't polar."]}, "run_times": {"this_calculation": ["Our DFT code, HSE06+D3 DFPT Γ-point phonons with their ground state (6 atoms, 250 k-points): 2.4 min on 16 vCPUs (AMD EPYC).", "Our DFT code, HSE06 single point (6 atoms, 72 k-points): 11 s on 16 vCPUs (Intel Xeon).", "Our DFT code, HSE06 DFPT permittivity and Born charges with their ground state (6 atoms, 72 k-points, 288-point k-mesh for the field's response in a reduced basis, 36-point k-mesh for the exact exchange in that response): 7.7 min on 16 vCPUs (Intel Xeon).", "Together these used 2.7 vCPU-hours."]}}